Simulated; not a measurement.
{"formula": "Ti5N2", "space_group": "C2/c", "property": "surface energy and work function", "of": {"face": "(3 0 1)", "termination": "Ti0.5N0.5 (out of Ti3N2), with half a plane of Ti at 0.10 Å, half a plane of Ti at 1.42 Å, Ti2.5N1.5 (out of Ti3N2) at 1.53 Å and Ti at 1.63 Å beneath it as cut"}, "method": {"name": "r²SCAN on a slab", "program": "dft", "known_error": "In our r²SCAN tests, work functions were 0.2 eV too low on average and up to 0.7 (37 faces of 16 crystals), and five elements' mean surface energies within 21% of measurement; compounds' are untested."}, "notes": ["The surface stress is rough: in our test on one face of a metal, it went from 0.8 to 1.9 N/m with the mesh and the thickness.", "The cut isn't flat, but goes round some atoms.", "The cut breaks 53.2 Ti–Ti (2.82 to 3.28 Å) and 11.6 Ti–N (2.06 to 2.10 Å) bonds per nm², for the two new faces together.", "The slab is bare and stoichiometric. A learned potential (PET-OMat) chose its cut and starting positions, from which r²SCAN relaxed it. A reconstruction may have been missed, and no other thickness was tried."], "values": {"surface_energy_J_per_m2": 2.66, "work_function_eV": 3.0, "tensile_surface_stress_averaged_over_directions_N_per_m": 1.1, "outer_atoms_move_out_from_slab_middle_A": {"Ti": -0.21, "N": -0.11}}, "structure": {"cell": {"a": 13.258, "b": 4.987, "c": 5.729, "beta": 104.01}, "sites": [["Ti", "4e", 0, 0.0706, 0.25], ["Ti", "8f", 0.1016, 0.4411, 0.9805], ["Ti", "8f", 0.2062, 0.0654, 0.6342], ["N", "8f", 0.1488, 0.2423, 0.3029]], "relaxed_in": "r²SCAN", "starting_structure": "a calculated one from the Alexandria database", "slab": {"atoms": 98, "thickness_A": 10.7, "surface_cell": {"a": 4.99, "b": 24.11, "gamma": 90.0}}}, "ground_state": {"method": "r²SCAN", "program": "dft", "energy_above_hull_meV_per_atom": 30, "magnetic_order": "none"}, "notes_on_the_results": {"notes": ["Another cut of this face gives 2.62 J/m²."]}, "run_times": {"this_property": ["The learned potential PET-OMat, first guess at the structure, which DFT may not use (14 atoms): 11 s on 4 vCPUs (AMD EPYC).", "The learned potential PET-OMat, screening and relaxations of candidate slabs, 4 runs (at most 112 atoms): from 46 s (1 face) to 3.4 min (18 faces) on 16 vCPUs, summing to 6.0 min.", "r²SCAN relaxation in a fixed cell (28 atoms, 56 k-points, cell with vacuum, 5 steps): 3.9 min on 4 vCPUs (Intel Xeon 6975P-C).", "r²SCAN relaxation in a fixed cell, 4 runs (cell with vacuum): from 36 s (28 atoms, 48 k-points, 6 steps) to 5.2 min (98 atoms, 16 k-points, 10 steps) on 16 vCPUs, summing to 10 min.", "r²SCAN single point, 2 runs (cell with vacuum): 1.9 min (28 atoms, 110 k-points) and 4.0 min (56 atoms, 60 k-points) on 4 vCPUs (AMD EPYC).", "r²SCAN single point, 5 runs: from 25 s (14 atoms, 1,056 k-points) to 4.1 min (98 atoms, 33 k-points, cell with vacuum) on 16 vCPUs, summing to 7.8 min.", "r²SCAN single point, 2 runs: 17 s (14 atoms, 1,210 k-points) and 73 s (28 atoms, 660 k-points) on 16 vCPUs (AMD EPYC).", "Together these used 7.4 vCPU-hours.", "These runs were for 5 cuts of its faces together."]}}